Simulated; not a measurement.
{"formula": "Pb5V3O12Cl", "space_group": "P6_3/m", "property": "effective masses", "method": {"name": "r²SCAN without spin–orbit coupling or phonons, as the bare bands' conductivity masses, averaged over each edge's carriers at 300 K", "program": "The DFT code and BoltzTraP2 26.3.1"}, "notes": ["A carrier's mass is the harmonic mean over directions.", "The distance to the next band is the least at one k-point, among the states within 0.1 eV of the edge.", "Spin–orbit coupling on its heavy atoms can change the masses markedly.", "Coordinates of k are in the reciprocal axes of the conventional cell.", "The remaining notes are on the crystal's structure and ground state.", "In our tests on thirteen oxides of pentavalent V, the gap in r²SCAN was from 13% narrower than the measured one to 30% wider, and more often wider.", "With spin–orbit coupling a gap in r²SCAN is usually too narrow, so it needn't be nearer the real one than the gap without."], "caution": "Some of these results are doubtful; see the notes after them.", "structure": {"cell": {"a": 10.443, "c": 7.264}, "sites": [["Pb", "4f", "1/3", "2/3", 0.0091], ["Pb", "6h", 0.2613, 0.0256, 0.25], ["V", "6h", 0.4132, 0.3858, 0.25], ["O", "6h", 0.1602, 0.656, 0.25], ["O", "6h", 0.5176, 0.1224, 0.25], ["O", "12i", 0.0877, 0.3591, 0.5634], ["Cl", "2b", 0, 0, 0]], "relaxed_in": "r²SCAN", "starting_structure": "a measured one from the Crystallography Open Database"}, "values": {"electron_mass_mₑ": 3.9, "electron_masses_by_direction_mₑ": {"in the ab plane": 5.3, "along c": 2.6}, "electron_density_of_states_mass_mₑ": 4.8, "effective_density_of_conduction_states_at_300_K_per_cm3": 2.7e+20, "conduction_bottom_at": "M", "distance_to_the_next_conduction_band_eV": 0.09, "hole_mass_mₑ": 1.3, "hole_masses_by_direction_mₑ": {"in the ab plane": 1.2, "along c": 1.6}, "hole_density_of_states_mass_mₑ": 2.0, "effective_density_of_valence_states_at_300_K_per_cm3": 7e+19, "valence_top_at": "near k = (0, 0, 0.4)", "distance_to_the_next_valence_band_eV": 0.0}, "ground_state": {"method": "r²SCAN", "program": "dft", "energy_above_hull_meV_per_atom": 0, "magnetic_order": "none"}, "notes_on_the_results": {"notes": ["The remaining notes are on the crystal's structure and ground state.", "The ground state's band edges weren't searched for again with spin–orbit coupling, so its gap with that may be too wide."], "on_the_method": {"known_error": "We have no test on bands as narrow as its electrons', whose masses depend strongly on the functional, and whose real carriers often hop as small polarons."}}, "run_times": {"this_property": ["r²SCAN single point with band energies, 6 runs (42 atoms, 36 k-points): from 13 s (bands at 12 k-points) to 2.2 min (bands at 320 k-points) on 16 vCPUs (AMD EPYC), summing to 6.2 min.", "BoltzTraP2, band interpolation and Boltzmann transport (42 atoms, 13 bands, 184 irreducible k-points): 9 s on 4 vCPUs (AMD EPYC).", "Together these used 1.7 vCPU-hours."]}}